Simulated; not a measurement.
{"formula": "Mn4FeCo10Ge5", "space_group": "R-3m", "property": "band gap", "method": {"name": "HSE06, without phonons or spin–orbit coupling", "program": "dft", "known_error": "In our tests HSE06 closed several narrow gaps, of up to 0.3 eV, and an optical one of 0.75 eV. A zero can also be false where the real crystal has a lower symmetry."}, "notes": ["The remaining notes are on the crystal's structure and ground state.", "r²SCAN can give a metal moments that are too large, or that the real one lacks, and can choose the wrong order."], "structure": {"cell": {"a": 4.022, "c": 49.249}, "sites": [["Mn", "6c", 0, 0, 0.2], ["Mn", "6c", 0, 0, 0.4], ["Fe", "3a", 0, 0, 0], ["Co", "6c", 0, 0, 0.0493], ["Co", "6c", 0, 0, 0.15], ["Co", "6c", 0, 0, 0.2499], ["Co", "6c", 0, 0, 0.3492], ["Co", "6c", 0, 0, 0.45], ["Ge", "3b", 0, 0, 0.5], ["Ge", "6c", 0, 0, 0.1], ["Ge", "6c", 0, 0, 0.2993]], "relaxed_in": "r²SCAN", "starting_structure": "a guess, made by putting other elements into another crystal's structure, and relaxing or resizing it with learned potentials"}, "values": {"band_gap_eV": 0.0}, "ground_state": {"method": "r²SCAN", "program": "dft", "energy_above_hull_meV_per_atom": 0, "band_gap_eV": 0.0, "magnetic_order": "ferromagnetic"}, "notes_on_the_results": {"notes": ["Neither spin has a gap at the Fermi level in HSE06."]}, "run_times": {"this_property": ["HSE06 single point with band energies (20 atoms, 100 k-points, bands at 8 k-points, spin-polarised): 2.0 min on 32 vCPUs (AMD EPYC).", "HSE06 single point (20 atoms, 100 k-points, spin-polarised): 2.0 min on 16 vCPUs (AMD EPYC).", "Together these used 96 vCPU-minutes."]}}